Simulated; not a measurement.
{"formula": "MgS", "space_group": "Pm-3n", "property": "effective masses", "method": {"name": "r²SCAN+rVV10 without spin–orbit coupling or phonons, as the bare bands' conductivity masses, averaged over each edge's carriers at 300 K", "program": "The DFT code and BoltzTraP2 26.3.1", "known_error": "In our tests against HSE06 with spin–orbit coupling, r²SCAN's mean masses were 8% off for the electrons of 12 semiconductors and 13% off for the holes of nine, which were mostly too light."}, "notes": ["The distance to the next band is the least at one k-point, among the states within 0.1 eV of the edge.", "The remaining notes are on the crystal's structure and ground state.", "The gap in r²SCAN+rVV10 is typically 20 to 30% too narrow, by our tests."], "structure": {"cell": {"a": 6.928}, "sites": [["Mg", "6c", 0.25, 0, 0.5], ["S", "6d", 0.25, 0.5, 0]], "relaxed_in": "r²SCAN+rVV10", "starting_structure": "a calculated one from the Alexandria database"}, "values": {"electron_mass_mₑ": 0.37, "electron_density_of_states_mass_mₑ": 0.36, "effective_density_of_conduction_states_at_300_K_per_cm3": 5.5e+18, "conduction_bottom_at": "Γ", "distance_to_the_next_conduction_band_eV": 1.31, "hole_mass_mₑ": 0.79, "hole_density_of_states_mass_mₑ": 10, "effective_density_of_valence_states_at_300_K_per_cm3": 8.5e+20, "valence_top_at": "Γ", "distance_to_the_next_valence_band_eV": 0.0}, "ground_state": {"method": "r²SCAN+rVV10", "program": "dft", "energy_above_hull_meV_per_atom": 173, "magnetic_order": "none"}, "notes_on_the_results": {"notes": ["Three bands meet at the valence top, to within 5 meV.", "The remaining notes are on the crystal's structure and ground state.", "The crystal lies 173 meV per atom above another structure of this formula, a measured one (COD 9008672) in space group Fm-3m."]}, "run_times": {"this_property": ["r²SCAN+rVV10 single point with band energies, 2 runs (12 atoms, 32 k-points): 9 s (bands at 1 k-point) and 12 s (bands at 19 k-points) on 4 vCPUs (Intel Xeon).", "r²SCAN+rVV10 single point with band energies, 5 runs (12 atoms, 32 k-points): from 11 s (bands at 239 k-points) to 31 s (bands at 320 k-points) on 16 vCPUs (Intel Xeon), summing to 81 s.", "BoltzTraP2, band interpolation and Boltzmann transport (12 atoms, 4 bands, 570 irreducible k-points): 20 s on 4 vCPUs (AMD EPYC).", "Together these used 24 vCPU-minutes."]}}